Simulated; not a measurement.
{"series": "A free film of a compound in the phase monoclinic (P2₁/c) with (011) faces, 8 layers of cations thick, at its crystal's own lattice, with 3 × (O added as a peroxide) on each face of the cell", "what_changes": "the compound", "about": "These values are gathered from the members' own records, and the series may have further members that aren't given here. A pair of members is compared in the methods that have both. The methods disagree on it if two put it in opposite orders, each by more than any stated margin, and it's otherwise too close to tell if one is within that margin. Signs are counted likewise. A percentage is null where the mean size is within the margin. Agreement between methods doesn't show that they're right.", "quantities": [{"quantity": "the mean surface energy of its two faces, against free O2 at 0 K, in J/m²", "methods_and_checks": ["Single points, in VASP unless another code is named, on r²SCAN+rVV10 structures that the learned potential PET-MAD searched, at 0 K with static nuclei. One-shot HSE06 is HSE06's energy and levels on r²SCAN+rVV10's orbitals, without self-consistency. It hasn't been checked against measurements. A search with twice the effort, from another seed, found a lower form, by over 0.02 J/m², in 3 of 34 films with an ending or moved ions that keep their phase. The largest gain was 0.09 J/m², or 8% of their mean surface energy. The records give the forms so found, but a film with no such start may have missed as much."], "members": [{"member": "HfO2", "note": "It lies on another cut of the crystal than the one that breaks the fewest bonds, on which it ended higher or left its phase. Like films may lie on either cut, and a difference between them can be mainly due to that. The bare film that its change counts from lies on another cut of the crystal, so that change includes rearranging the film from one cut to the other.", "r²SCAN+rVV10": 2.569, "r²SCAN": 2.486, "PBEsol": 2.172, "LDA": 2.003, "one-shot HSE06": 2.577}, {"member": "ZrO2", "r²SCAN+rVV10": 2.291, "r²SCAN": 2.22, "PBEsol": 1.889, "LDA": 1.714, "one-shot HSE06": 2.334}, {"member": "Hf0.5Zr0.5O2", "note": "It lies on another cut of the crystal than the one that breaks the fewest bonds, on which it ended higher or left its phase. Like films may lie on either cut, and a difference between them can be mainly due to that. The bare film that its change counts from lies on another cut of the crystal, so that change includes rearranging the film from one cut to the other.", "r²SCAN+rVV10": 2.425, "r²SCAN": 2.346, "PBEsol": 2.042, "LDA": 1.877, "one-shot HSE06": 2.447}], "agreement": {"margin": 0.02, "all methods": {"on_each_member's_sign": {"agree": 3, "disagree": 0}, "on_each_pair's_order": {"agree": 3, "disagree": 0}}, "r²SCAN against r²SCAN+rVV10": {"on_each_member's_sign": {"agree": 3, "disagree": 0}, "on_each_pair's_order": {"agree": 3, "disagree": 0}, "mean_difference": -0.0777, "mean_absolute_difference_as_percent_of_the_mean_size": 3.2, "mean_absolute_difference_in_changes_between_members_as_percent_of_their_mean_size": 4.3}, "PBEsol against r²SCAN+rVV10": {"on_each_member's_sign": {"agree": 3, "disagree": 0}, "on_each_pair's_order": {"agree": 3, "disagree": 0}, "mean_difference": -0.394, "mean_absolute_difference_as_percent_of_the_mean_size": 16.2, "mean_absolute_difference_in_changes_between_members_as_percent_of_their_mean_size": 6.8}, "LDA against r²SCAN+rVV10": {"on_each_member's_sign": {"agree": 3, "disagree": 0}, "on_each_pair's_order": {"agree": 3, "disagree": 0}, "mean_difference": -0.564, "mean_absolute_difference_as_percent_of_the_mean_size": 23.2, "mean_absolute_difference_in_changes_between_members_as_percent_of_their_mean_size": 10.4}, "one-shot HSE06 against r²SCAN+rVV10": {"on_each_member's_sign": {"agree": 3, "disagree": 0}, "on_each_pair's_order": {"agree": 3, "disagree": 0}, "mean_difference": 0.0243, "mean_absolute_difference_as_percent_of_the_mean_size": 1.0, "mean_absolute_difference_in_changes_between_members_as_percent_of_their_mean_size": 12.6}}}, {"quantity": "the film's energy over the compound's usual crystal, against free O2 at 0 K, in meV per cation", "methods_and_checks": ["Single points, in VASP unless another code is named, on r²SCAN+rVV10 structures that the learned potential PET-MAD searched, at 0 K with static nuclei. One-shot HSE06 is HSE06's energy and levels on r²SCAN+rVV10's orbitals, without self-consistency. It hasn't been checked against measurements. A search with twice the effort, from another seed, found a lower form, by over 0.02 J/m², in 3 of 34 films with an ending or moved ions that keep their phase. The largest gain was 0.09 J/m², or 8% of their mean surface energy. The records give the forms so found, but a film with no such start may have missed as much."], "members": [{"member": "HfO2", "note": "It lies on another cut of the crystal than the one that breaks the fewest bonds, on which it ended higher or left its phase. Like films may lie on either cut, and a difference between them can be mainly due to that. The bare film that its change counts from lies on another cut of the crystal, so that change includes rearranging the film from one cut to the other.", "r²SCAN+rVV10": 747.1, "r²SCAN": 723.0, "PBEsol": 631.7, "LDA": 582.6, "one-shot HSE06": 749.5}, {"member": "ZrO2", "r²SCAN+rVV10": 677.9, "r²SCAN": 657.0, "PBEsol": 558.9, "LDA": 507.1, "one-shot HSE06": 690.8}, {"member": "Hf0.5Zr0.5O2", "note": "It lies on another cut of the crystal than the one that breaks the fewest bonds, on which it ended higher or left its phase. Like films may lie on either cut, and a difference between them can be mainly due to that. The bare film that its change counts from lies on another cut of the crystal, so that change includes rearranging the film from one cut to the other.", "r²SCAN+rVV10": 711.3, "r²SCAN": 688.2, "PBEsol": 599.0, "LDA": 550.5, "one-shot HSE06": 717.6}], "agreement": {"margin": 3.0, "all methods": {"on_each_member's_sign": {"agree": 3, "disagree": 0}, "on_each_pair's_order": {"agree": 3, "disagree": 0}}, "r²SCAN against r²SCAN+rVV10": {"on_each_member's_sign": {"agree": 3, "disagree": 0}, "on_each_pair's_order": {"agree": 3, "disagree": 0}, "mean_difference": -22.7, "mean_absolute_difference_as_percent_of_the_mean_size": 3.2, "mean_absolute_difference_in_changes_between_members_as_percent_of_their_mean_size": 4.6}, "PBEsol against r²SCAN+rVV10": {"on_each_member's_sign": {"agree": 3, "disagree": 0}, "on_each_pair's_order": {"agree": 3, "disagree": 0}, "mean_difference": -116.0, "mean_absolute_difference_as_percent_of_the_mean_size": 16.2, "mean_absolute_difference_in_changes_between_members_as_percent_of_their_mean_size": 9.7}, "LDA against r²SCAN+rVV10": {"on_each_member's_sign": {"agree": 3, "disagree": 0}, "on_each_pair's_order": {"agree": 3, "disagree": 0}, "mean_difference": -165.0, "mean_absolute_difference_as_percent_of_the_mean_size": 23.2, "mean_absolute_difference_in_changes_between_members_as_percent_of_their_mean_size": 14.5}, "one-shot HSE06 against r²SCAN+rVV10": {"on_each_member's_sign": {"agree": 3, "disagree": 0}, "on_each_pair's_order": {"agree": 3, "disagree": 0}, "mean_difference": 7.2, "mean_absolute_difference_as_percent_of_the_mean_size": 1.0, "mean_absolute_difference_in_changes_between_members_as_percent_of_their_mean_size": 15.2}}}, {"quantity": "the film's gap, in eV", "methods_and_checks": ["Single points, in VASP unless another code is named, on r²SCAN+rVV10 structures that the learned potential PET-MAD searched, at 0 K with static nuclei. One-shot HSE06 is HSE06's energy and levels on r²SCAN+rVV10's orbitals, without self-consistency. The crystals' ionisation energies in HSE06, one-shot or self-consistent, against 9 from photoemission on oxides and GaN: 7% off on average (our mark is 10%), and 3 are too large in size; the changes between them are 71% off (mark 50%), and 24 of 27 go the right way. This missed our marks. A search with twice the effort, from another seed, found a lower form, by over 0.02 J/m², in 3 of 34 films with an ending or moved ions that keep their phase. The largest gain was 0.09 J/m², or 8% of their mean surface energy. The records give the forms so found, but a film with no such start may have missed as much. One-shot gaps are wider than self-consistent ones by 10% in TiO2, 32% in CeO2, and within 5% of them in our other compounds that had both."], "members": [{"member": "HfO2", "note": "It lies on another cut of the crystal than the one that breaks the fewest bonds, on which it ended higher or left its phase. Like films may lie on either cut, and a difference between them can be mainly due to that. The bare film that its change counts from lies on another cut of the crystal, so that change includes rearranging the film from one cut to the other.", "r²SCAN+rVV10": 3.54, "one-shot HSE06": 5.06}, {"member": "ZrO2", "r²SCAN+rVV10": 3.68, "one-shot HSE06": 4.96}, {"member": "Hf0.5Zr0.5O2", "note": "It lies on another cut of the crystal than the one that breaks the fewest bonds, on which it ended higher or left its phase. Like films may lie on either cut, and a difference between them can be mainly due to that. The bare film that its change counts from lies on another cut of the crystal, so that change includes rearranging the film from one cut to the other.", "r²SCAN+rVV10": 3.4, "one-shot HSE06": 4.81}], "agreement": {"margin": 0.05, "one-shot HSE06 against r²SCAN+rVV10": {"on_each_member's_sign": {"agree": 3, "disagree": 0}, "on_each_pair's_order": {"agree": 2, "disagree": 1}, "mean_difference": 1.4, "mean_absolute_difference_as_percent_of_the_mean_size": 39.6, "mean_absolute_difference_in_changes_between_members_as_percent_of_their_mean_size": 85.7}}}, {"quantity": "the crystal's ionisation energy through the film's faces, as their mean, in eV", "methods_and_checks": ["Single points, in VASP unless another code is named, on r²SCAN+rVV10 structures that the learned potential PET-MAD searched, at 0 K with static nuclei. One-shot HSE06 is HSE06's energy and levels on r²SCAN+rVV10's orbitals, without self-consistency. The crystals' ionisation energies in HSE06, one-shot or self-consistent, against 9 from photoemission on oxides and GaN: 7% off on average (our mark is 10%), and 3 are too large in size; the changes between them are 71% off (mark 50%), and 24 of 27 go the right way. This missed our marks. A search with twice the effort, from another seed, found a lower form, by over 0.02 J/m², in 3 of 34 films with an ending or moved ions that keep their phase. The largest gain was 0.09 J/m², or 8% of their mean surface energy. The records give the forms so found, but a film with no such start may have missed as much. One-shot gaps are wider than self-consistent ones by 10% in TiO2, 32% in CeO2, and within 5% of them in our other compounds that had both."], "members": [{"member": "HfO2", "note": "It lies on another cut of the crystal than the one that breaks the fewest bonds, on which it ended higher or left its phase. Like films may lie on either cut, and a difference between them can be mainly due to that. The bare film that its change counts from lies on another cut of the crystal, so that change includes rearranging the film from one cut to the other.", "r²SCAN+rVV10": 6.92, "one-shot HSE06": 7.65}, {"member": "ZrO2", "r²SCAN+rVV10": 7.66, "one-shot HSE06": 8.39}, {"member": "Hf0.5Zr0.5O2", "note": "It lies on another cut of the crystal than the one that breaks the fewest bonds, on which it ended higher or left its phase. Like films may lie on either cut, and a difference between them can be mainly due to that. The bare film that its change counts from lies on another cut of the crystal, so that change includes rearranging the film from one cut to the other.", "r²SCAN+rVV10": 6.89, "one-shot HSE06": 7.62}], "agreement": {"margin": 0.05, "one-shot HSE06 against r²SCAN+rVV10": {"on_each_member's_sign": {"agree": 3, "disagree": 0}, "on_each_pair's_order": {"agree": 2, "disagree": 0, "too_close_to_tell": 1}, "mean_difference": 0.73, "mean_absolute_difference_as_percent_of_the_mean_size": 10.2, "mean_absolute_difference_in_changes_between_members_as_percent_of_their_mean_size": 0.0}}}, {"quantity": "the energy of the change from the bare film, against free O2 at 0 K, in eV for each (O added as a peroxide)", "methods_and_checks": ["Single points, in VASP unless another code is named, on r²SCAN+rVV10 structures that the learned potential PET-MAD searched, at 0 K with static nuclei. One-shot HSE06 is HSE06's energy and levels on r²SCAN+rVV10's orbitals, without self-consistency. It hasn't been checked against measurements. A search with twice the effort, from another seed, found a lower form, by over 0.02 J/m², in 3 of 34 films with an ending or moved ions that keep their phase. The largest gain was 0.09 J/m², or 8% of their mean surface energy. The records give the forms so found, but a film with no such start may have missed as much."], "members": [{"member": "HfO2", "note": "It lies on another cut of the crystal than the one that breaks the fewest bonds, on which it ended higher or left its phase. Like films may lie on either cut, and a difference between them can be mainly due to that. The bare film that its change counts from lies on another cut of the crystal, so that change includes rearranging the film from one cut to the other.", "r²SCAN+rVV10": 0.454, "r²SCAN": 0.569, "PBEsol": 0.417, "LDA": 0.133, "one-shot HSE06": 0.747}, {"member": "ZrO2", "r²SCAN+rVV10": 0.386, "r²SCAN": 0.498, "PBEsol": 0.314, "LDA": 0.019, "one-shot HSE06": 0.669}, {"member": "Hf0.5Zr0.5O2", "note": "It lies on another cut of the crystal than the one that breaks the fewest bonds, on which it ended higher or left its phase. Like films may lie on either cut, and a difference between them can be mainly due to that. The bare film that its change counts from lies on another cut of the crystal, so that change includes rearranging the film from one cut to the other.", "r²SCAN+rVV10": 0.42, "r²SCAN": 0.532, "PBEsol": 0.378, "LDA": 0.094, "one-shot HSE06": 0.704}], "agreement": {"margin": 0.03, "all methods": {"on_each_member's_sign": {"agree": 2, "disagree": 0, "too_close_to_tell": 1}, "on_each_pair's_order": {"agree": 3, "disagree": 0}}, "r²SCAN against r²SCAN+rVV10": {"on_each_member's_sign": {"agree": 3, "disagree": 0}, "on_each_pair's_order": {"agree": 3, "disagree": 0}, "mean_difference": 0.113, "mean_absolute_difference_as_percent_of_the_mean_size": 26.9, "mean_absolute_difference_in_changes_between_members_as_percent_of_their_mean_size": 4.4}, "PBEsol against r²SCAN+rVV10": {"on_each_member's_sign": {"agree": 3, "disagree": 0}, "on_each_pair's_order": {"agree": 3, "disagree": 0}, "mean_difference": -0.0503, "mean_absolute_difference_as_percent_of_the_mean_size": 12.0, "mean_absolute_difference_in_changes_between_members_as_percent_of_their_mean_size": 51.5}, "LDA against r²SCAN+rVV10": {"on_each_member's_sign": {"agree": 2, "disagree": 0, "too_close_to_tell": 1}, "on_each_pair's_order": {"agree": 3, "disagree": 0}, "mean_difference": -0.338, "mean_absolute_difference_as_percent_of_the_mean_size": 80.5, "mean_absolute_difference_in_changes_between_members_as_percent_of_their_mean_size": 67.6}, "one-shot HSE06 against r²SCAN+rVV10": {"on_each_member's_sign": {"agree": 3, "disagree": 0}, "on_each_pair's_order": {"agree": 3, "disagree": 0}, "mean_difference": 0.287, "mean_absolute_difference_as_percent_of_the_mean_size": 68.3, "mean_absolute_difference_in_changes_between_members_as_percent_of_their_mean_size": 14.7}}}, {"quantity": "the mean surface stress, in N/m", "methods_and_checks": ["Single points, in VASP unless another code is named, on r²SCAN+rVV10 structures that the learned potential PET-MAD searched, at 0 K with static nuclei. One-shot HSE06 is HSE06's energy and levels on r²SCAN+rVV10's orbitals, without self-consistency. It hasn't been checked against measurements. A search with twice the effort, from another seed, found a lower form, by over 0.02 J/m², in 3 of 34 films with an ending or moved ions that keep their phase. The largest gain was 0.09 J/m², or 8% of their mean surface energy. The records give the forms so found, but a film with no such start may have missed as much."], "members": [{"member": "HfO2", "note": "It lies on another cut of the crystal than the one that breaks the fewest bonds, on which it ended higher or left its phase. Like films may lie on either cut, and a difference between them can be mainly due to that. The bare film that its change counts from lies on another cut of the crystal, so that change includes rearranging the film from one cut to the other.", "r²SCAN+rVV10": 1.33}, {"member": "ZrO2", "r²SCAN+rVV10": -0.07}, {"member": "Hf0.5Zr0.5O2", "note": "It lies on another cut of the crystal than the one that breaks the fewest bonds, on which it ended higher or left its phase. Like films may lie on either cut, and a difference between them can be mainly due to that. The bare film that its change counts from lies on another cut of the crystal, so that change includes rearranging the film from one cut to the other.", "r²SCAN+rVV10": 1.25}]}]}